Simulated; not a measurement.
{"step": "Pt(CO)* → Pt* + CO*", "covered_by": "Si*, 25 in the cell, or 15.8 a nm²", "face": "PtSi(011)", "about": "Part of a network of reactions for the thermal atomic layer deposition of PtSi on itself. The slab was cut from the crystal at rev-vdW-DF2's lattice (a = 5.657, b = 3.626, c = 5.967 Å), and is 8.2 Å thick, with its lowest 50% of atoms held and Si outermost. In rev-vdW-DF2 it had the lowest surface energy of 37 endings of 9 low-index faces that aren't polar, each in its smallest cell, at chemical potentials midway between those of the film's equilibria with its two neighbouring solids. In rev-vdW-DF2's tests of this slab with Cl, CO and an adatom, a finer k-mesh than the energies' moved an energy of adsorption by up to 0.02 eV (1.4%), and more held layers by 0.11 eV (9.7%), where the percentages are of those energies' mean size.", "method": "Plane-wave PAW DFT in our DFT code. rev-vdW-DF2 made the structures and vibrations, from starts that learned potentials proposed, and r²SCAN+rVV10, optB88-vdW and RPBE are single points on those structures. optB88-vdW is close kin to rev-vdW-DF2, so their agreement shows little. RPBE has no dispersion, so it binds large fragments too weakly, to the slab and to each other. A star marks what is adsorbed. Energies are electronic, with no zero-point energy unless they say so. PET-MAD ran with D3 dispersion. The slab is Pt48Si48, with its lowest 48 atoms held, in a cell of 1.58 nm² by 27.5 Å, with a dipole correction. Its k-mesh is 2×2 shifted for structures and 2×2 shifted for energies, which are extrapolated from a Gaussian smearing of 0.2 eV. Each energy had a search for lower electronic states. rev-vdW-DF2's also tested for a magnet, and the other methods have spin only where it found one. In a bond or a structure the slab's atoms are marked (s) and the layer's (l), and z is from the slab's highest atom under the layer alone. Atoms count as bonded within 1.22 times the sum of their covalent radii plus 0.1 Å, and hollows of different stacking aren't told apart. Wavenumbers are with the slab held still, so by the reduced mass the stretch of a bond to one of its atoms is too low, by up to about half where that atom is much the lighter. The layer is held still too, so the stretch of a heavy atom's bond to one of its light atoms can be several times too low. The layer serves as the surface. Its atoms stay near their places in the lowest arrangement found in which all touch the slab, and none of the slab's moves by over about 1.8 Å. Each energy is taken against that layer alone. Whatever the equation names is added to the whole layer. Whether such a layer would form, or last at a process's temperature, isn't tested here. Each reactant and product is at its lowest found, in a cell of its own with the whole layer.", "the_layer_alone_in_rev-vdW-DF2": {"copies_by_their_bonds": {"Si to 1 Pt and 1 Si": 13, "Si to 1 Si": 7, "Si to 1 Pt and 2 Si": 2, "Si to 2 Pt and 1 Si": 2, "no bond to the slab": 1}, "contacts_of_bonding_length_between_copies": {"Si–Si": 39}, "it_rebuilds_the_face": "It moves atoms of the slab by up to about 0.8 Å."}, "search": "The learned potential PET-MAD began 18 scans and 40 guesses with the bonds half made, and refined the lowest. DFT tried 3 of its lowest paths, and a lower one may exist. Moves between sites are taken to be faster than the step.", "known_errors": ["Against 15 barriers of small molecules on Ru, Rh, Ir and NiAl, derived from measurements (three are those of functionals that match molecular beams, one of them RPBE), the mean absolute error was 0.41 eV (46% of the mean size) in rev-vdW-DF2, 0.50 (55%) in r²SCAN+rVV10, 0.35 (39%) in optB88-vdW and 0.16 (18%) in RPBE. On average rev-vdW-DF2 put the 7 from the gas 0.56 eV (77%) too low, the 5 splittings on the surface 0.29 eV (31%) too low and the 3 recombinations 0.28 eV (22%) too high. In rev-vdW-DF2, 29 differences between them of over 0.2 eV (0.87 on average) were 58% off, and 86% had the right sign. So rev-vdW-DF2 missed our pass mark (0.2 eV and 25%, with differences under 50% off and 85% right in sign). RPBE met it. Trends between faces are barely tested. No measured case had a halogen, a precursor or a large ligand, or was on Mo or a silicide.", "In all 26 whole reactions that were checked against tabulated enthalpies (of metal halides, carbonyls and RuO₄), all four methods put the way from the gaseous precursor to the film too far uphill, by a mean 1.6 to 1.9 eV a molecule (47% to 57% of the mean size). Their spread doesn't show this error, and how it's shared among the steps is unknown.", "That check is of clean faces. Among spectators only two values were checked, water's binding among O on Ru and CO's barrier to burning among O on Rh (with 0.44 of a layer, against the measured 0.5), and the mean absolute error was 0.18 eV (20% of the mean size) in rev-vdW-DF2, 0.33 (37%) in r²SCAN+rVV10, 0.18 (21%) in optB88-vdW and 0.27 (30%) in RPBE. These are too few for a pass.", "A lower arrangement may exist. A fragment that is no step's reactant has seldom had such a start.", "Of 161 random states and tops on covered faces, a search twice as long from another seed found one lower by over 0.1 eV for 29 (18%), by 1.12 eV at most, and only a higher one for 25. It found one for 1 of the 2 that had none.", "In 14 random cases with no spin in the narrower cells, VASP's r²SCAN+rVV10 gave the saddles' heights over their two ends within 0.008 eV of this program's on average (1.0% of their mean size), and 0.04 eV at worst."], "outcome": "The top is a saddle that was converged on DFT's forces, with a negative curvature along its mode. DFT relaxations from its two sides gave the structures before and after it. Those could stop at 0.05 eV/Å, so either may be a shelf and no true minimum.", "top_above_the_reactants_eV": {"covered": {"rev-vdW-DF2": 1.36, "r²SCAN+rVV10": 1.5, "optB88-vdW": 1.45, "RPBE": 1.54, "range": "0.18 eV, 12% of their mean size (0.14 eV without RPBE)"}, "clean": {"rev-vdW-DF2": 1.52, "r²SCAN+rVV10": 1.63, "optB88-vdW": 1.51, "RPBE": 1.84}}, "top_above_the_products_eV": {"covered": {"rev-vdW-DF2": 0.81, "r²SCAN+rVV10": 1.0, "optB88-vdW": 0.95, "RPBE": 0.56, "range": "0.44 eV, 53% of their mean size (0.19 eV without RPBE)"}, "clean": {"rev-vdW-DF2": 0.1, "r²SCAN+rVV10": 0.13, "optB88-vdW": 0.12, "RPBE": 0.12}}, "reaction_energy_eV": {"covered": {"rev-vdW-DF2": 0.54, "r²SCAN+rVV10": 0.49, "optB88-vdW": 0.51, "RPBE": 0.98, "range": "0.49 eV, 78% of their mean size (0.05 eV without RPBE)", "signs": "agree"}, "clean": {"rev-vdW-DF2": 1.42, "r²SCAN+rVV10": 1.51, "optB88-vdW": 1.4, "RPBE": 1.72}}, "rise_of_the_top_from_the_clean_face_eV": {"rev-vdW-DF2": -0.95, "r²SCAN+rVV10": -0.98, "optB88-vdW": -0.97, "RPBE": -1.0, "range": "0.05 eV, 5% of their mean size (0.03 eV without RPBE)", "signs": "agree"}, "rates": {"about": "By transition-state theory, at kT/h over the highest in free energy of the top and the two sides, with no tunnelling, diffusion or count of equivalent paths. Where two fragments meet, a constant is per site, and is to be multiplied by both coverages. The adsorbate's atoms vibrate harmonically on a rigid slab, with imaginary modes and those under 50 cm⁻¹ raised to that, which understates the entropy of what is loosely bound. They leave out the layer's own vibrations and the entropy of its arrangements.", "°C": [200, 300, 400], "forward": {"rev-vdW-DF2_zero_point_change_to_the_top_eV": -0.06, "rev-vdW-DF2_prefactor_over_the_top_at_300_°C_per_s": "4.6e+13", "log10_rate_constant_per_s": {"rev-vdW-DF2": [-0.3, 2.2, 4.0], "r²SCAN+rVV10": [-1.8, 1.0, 2.9], "optB88-vdW": [-1.3, 1.4, 3.3], "RPBE": [-2.2, 0.6, 2.6], "range": [1.9, 1.6, 1.4], "range_without_RPBE": [1.5, 1.2, 1.1]}}, "backward": {"rev-vdW-DF2_zero_point_change_to_the_top_eV": -0.05, "rev-vdW-DF2_prefactor_over_the_top_at_300_°C_per_s": "1.1e+15", "log10_rate_constant_per_s": {"rev-vdW-DF2": [6.7, 8.3, 9.4], "r²SCAN+rVV10": [4.7, 6.6, 8.0], "optB88-vdW": [5.3, 7.1, 8.4], "RPBE": [9.5, 10.5, 11.3], "range": [4.8, 3.9, 3.3], "range_without_RPBE": [2.0, 1.7, 1.4]}}}, "in_rev-vdW-DF2": {"apart": {"Pt(CO)*": "Pt to 4 Si", "Pt*": "Pt to 6 Si", "CO*": "C to 3 Si; O to 1 Si"}, "along_the_path": {"before": {"eV_against_the_top_on_the_structures_mesh": -1.05, "parting_Pt1–C2_Å": 1.93, "bonded": "Pt to 4 Si"}, "top": {"eV_against_the_top_on_the_structures_mesh": 0.0, "parting_Pt1–C2_Å": 2.7, "bonded": "Pt to 6 Si"}, "after": {"eV_against_the_top_on_the_structures_mesh": -0.07, "parting_Pt1–C2_Å": 3.69, "bonded": "Pt to 6 Si"}}, "at_the_top": {"bonds_to_the_slab_Å": {"Pt1–Si(l)": [2.39, 2.4, 2.46, 2.52, 2.73], "Pt1–Si(s)": [2.62]}, "own_bonds_Å": {"C2–O3": 1.14}, "bader_charge_e": -1.19, "bader_charges_e": {"Pt1": -1.11, "C2": 1.06, "O3": -1.14}, "work_function_eV": {"the_layer_alone": 4.58, "with_it": 4.64}, "wavenumbers_cm-1": "68i 36 44 70 102 113 127 174 2034", "structure_Å": "Pt1 0.00 0.00 1.85; C2 0.56 -0.67 4.41; O3 1.01 0.06 5.17; Si(s) -1.38 1.12 -0.07; Si(l) -1.77 1.45 2.61; Si(l) 0.70 -2.30 1.32; Si(l) -1.71 -2.06 1.32; Si(l) 1.13 1.80 0.77; Si(l) 2.51 0.12 1.67"}}, "doubts": ["Some of these results are doubtful; see the notes after them."], "notes_on_the_results": {"doubts": ["Pt(CO)* moves distant atoms of the slab or the layer by up to 0.82 Å, so its energy may include a change of the face itself.", "Pt* moves an atom of the slab or the layer by 0.84 Å, so it doesn't simply lie on the face as that was cut.", "CO* moves distant atoms of the slab or the layer by up to 0.66 Å, so its energy may include a change of the face itself."]}, "run_times": ["a search for a fragment's layers with the learned potential PET-MAD (124 atoms): 2,722 s on 16 vCPUs (AMD EPYC).", "anneals by molecular dynamics, and relaxations with a learned potential, and not DFT (121 atoms): 119 s on one shared H100.", "relaxations with a learned potential, and not DFT (121 atoms): 1 s on one shared H100.", "rev-vdW-DF2 relaxation of a slab in our DFT code, 5 runs (121 atoms): 112 to 180 s each on 16 vCPUs (AMD EPYC).", "rev-vdW-DF2 single point on a slab in our DFT code, with a search for lower electronic states, 4 runs (121 to 124 atoms): 43 to 551 s each on 16 vCPUs (AMD EPYC, Intel Xeon).", "a search for a fragment's poses with the learned potential PET-MAD (124 atoms): 1,745 s on 16 vCPUs (Intel Xeon).", "a search for a step's saddles with the learned potential PET-MAD (124 atoms): 2,480 s on 16 vCPUs (AMD EPYC).", "rev-vdW-DF2 search for a saddle and its ends in our DFT code, with the learned potential PET-MAD choosing the steps (124 atoms): 4,244 s on 16 vCPUs (Intel Xeon).", "r²SCAN+rVV10 single point on a slab in our DFT code, with a search for lower electronic states, 2 runs (121 to 124 atoms): 348 to 398 s each on 16 vCPUs (Intel Xeon).", "optB88-vdW single point on a slab in our DFT code, with a search for lower electronic states, 2 runs (121 to 124 atoms): 41 to 50 s each on 16 vCPUs (AMD EPYC).", "RPBE single point on a slab in our DFT code, with a search for lower electronic states, 2 runs (121 to 124 atoms): 62 to 75 s each on 16 vCPUs (Intel Xeon).", "rev-vdW-DF2 force constants of an adsorbate by finite differences in our DFT code (124 atoms): 837 s on 16 vCPUs (AMD EPYC)."]}